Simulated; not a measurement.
{"formula": "PuIr2", "space_group": "Fd-3m", "property": "vacancy", "of": {"defect": "Ir vacancy", "charge": 0}, "method": {"name": "r²SCAN supercell, relaxed in a fixed cell", "program": "dft", "known_error": "In 25 pure metals the vacancy's energy was 0.3 eV from the measured one on average and up to 1.1 eV off; no alloy or metallic compound was checked, and of magnetic compounds only two oxides, whose O vacancies were 0.3 and 0.9 eV too high."}, "notes": ["The values leave out spin–orbit coupling.", "The remaining notes are on the crystal's structure and ground state.", "A partly filled 5f shell has several states in r²SCAN, and a calculation can end in one that is up to 0.1 eV per atom above the lowest, with another gap and another ranking of the magnetic orders. In our tests, r²SCAN's volumes for metals with moments on plutonium ran from 6% too small to 10% too large.", "The ground state's moments on plutonium are the spins alone, without the orbital moments that spin–orbit coupling brings. The real moments on plutonium, and their order, may be quite different, and in many such metals they vanish.", "DFT can miss strong correlation in the 5f bands of plutonium, so the real states at the Fermi level may be quite different.", "r²SCAN can give a metal moments that are too large, or that the real one lacks, and can choose the wrong order."], "caution": "The crystal's structure or ground state is in some doubt; see the notes after the results.", "values": {"formation_energy_with_its_atom_put_in_its_element_eV": null, "element_as": null, "change_of_net_moment_muB": null}, "structure": {"origin_choice": 2, "cell": {"a": 7.562}, "sites": [["Pu", "8a", 0.125, 0.125, 0.125], ["Ir", "16d", 0.5, 0.5, 0.5]], "relaxed_in": "r²SCAN", "starting_structure": "a measured one from the Crystallography Open Database"}, "ground_state": {"method": "r²SCAN", "program": "dft", "energy_above_hull_meV_per_atom": 0, "magnetic_order": "antiferromagnetic"}, "notes_on_the_results": {"notes": ["Its energy isn't settled. Its run on the final, finer k-points didn't finish, which leaves only its energy on the relaxation's. In a supercell of 48 atoms that repeats every 10.7 Å, the calculation gave 2.13 eV for the vacancy on Ir, against fcc Ir (space group Fm-3m). The vacancy is set against the supercell relaxed without it, which lies 0.03 eV above the undistorted crystal. The cell's net moment changed by 0.54 μB. A lone vacancy's energy in this crystal may be very different, so nothing here counts as a value. A learned potential (PET-OMat) gave DFT its first guess.", "The remaining notes are on the crystal's structure and ground state.", "In its magnetic order, a distortion strains the crystal by up to 0.6%, which is averaged out in the structure that is given."]}, "run_times": {"this_property": ["The learned potential PET-OMat, relaxations of a supercell with a vacancy (47 atoms, 2 defect positions): 39 s on 16 vCPUs (AMD EPYC).", "r²SCAN relaxation in a fixed cell (47 atoms, 16 k-points, spin-polarised, 4 steps): 15 min on 16 vCPUs (Intel Xeon).", "r²SCAN relaxation in a fixed cell, 2 runs (16 k-points, spin-polarised, 5 steps): 54 min (47 atoms) and 80 min (48 atoms) on 32 vCPUs.", "r²SCAN relaxation in a fixed cell, with its SCF unconverged, 2 runs (16 k-points, spin-polarised): 5.8 min (48 atoms) and 10 min (47 atoms) on 16 vCPUs.", "r²SCAN single point, 2 runs (spin-polarised): 42 s (12 atoms, 864 k-points) and 21 min (47 atoms, 16 k-points) on 16 vCPUs.", "r²SCAN single point (12 atoms, 64 k-points, spin-polarised): 22 s on 4 vCPUs (AMD EPYC).", "r²SCAN single point, 2 runs (16 k-points, spin-polarised): 26 min (47 atoms) and 66 min (48 atoms) on 32 vCPUs (Intel Xeon).", "r²SCAN single point, with its SCF unconverged, 2 runs (16 k-points, spin-polarised): 6.3 min (48 atoms) and 7.2 min (47 atoms) on 16 vCPUs.", "r²SCAN single point, with its SCF unconverged, 2 runs (47 atoms, 6×6×6 k-mesh, spin-polarised): 44 to 88 min each on 32 vCPUs (Intel Xeon).", "r²SCAN single point, out of memory (47 atoms, 6×6×6 k-mesh, spin-polarised): 2 s on 32 vCPUs (Intel Xeon).", "Together these used 209 vCPU-hours.", "Its runs, timed or not, include those on the perfect crystal, but not any shared ones behind its element's energy."]}}